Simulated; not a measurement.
{"formula": "La2TiVS6", "space_group": "P2_1/c", "property": "relaxed structure and formation energy", "method": {"name": "r²SCAN", "program": "dft", "known_error": "On compounds other than oxides and halides in our tests, it missed measured formation enthalpies by 0.06 eV per atom and volumes by 1.6% on average. Its competing phases and elements may have used any of our builds. Put on one zero, their energies agreed within 0.13 meV per atom in nine of ten, but about one magnetic run in fifty ended in another state."}, "notes": ["A learned potential took the relaxation's first steps, and DFT finished it. No distortion of lower symmetry was looked for, except any that an order of spins or orbitals brings, so the crystal may be unstable against one.", "The hull is built from a list of measured and predicted phases of these elements, in the same method. Most of those were relaxed by a learned potential and then loosely by DFT, which in a few left the potential's cell as it was.", "In our tests the cohesive energies of 22 transition metals missed by 0.4 eV per atom on average, and a compound carries its elements' errors in proportion.", "A label such as S1 counts that element's sites, in the structure's order.", "Our list of phases has no other structure of this formula, so none was compared.", "r²SCAN can choose the wrong magnetic order, or give one to a crystal that really has none."], "caution": "Some of these results are doubtful; see the notes after them.", "structure": {"cell": {"a": 6.416, "b": 7.034, "c": 11.297, "beta": 124.05}, "sites": [["La", "4e", 0.2847, 0.0948, 0.7507], ["Ti", "2a", 0, 0, 0], ["V", "2d", 0.5, 0, 0.5], ["S", "4e", 0.1471, 0.0169, 0.2482], ["S", "4e", 0.2302, 0.6957, 0.0494], ["S", "4e", 0.3631, 0.1885, 0.0488]], "relaxed_in": "r²SCAN", "before_relaxation": {"source": "a calculated one from the Alexandria database", "space_group": "P2_1/c", "cell": {"a": 6.37, "b": 7.046, "c": 11.251, "beta": 124}, "sites": [["La", "4e", 0.2877, 0.097, 0.7507], ["Ti", "2a", 0, 0, 0], ["V", "2d", 0.5, 0, 0.5], ["S", "4e", 0.1507, 0.0148, 0.2503], ["S", "4e", 0.23, 0.6927, 0.0487], ["S", "4e", 0.3672, 0.1904, 0.0485]]}}, "values": {"formation_energy_eV_per_atom": -1.995, "energy_above_hull_meV_per_atom": 0, "cohesive_energy_eV_per_atom": 5.49, "band_gap_eV": 0.39, "gap_is_direct": false, "least_direct_gap_eV": 0.44, "density_g_per_cm3": 4.47, "volume_Å3_per_atom": 21.12, "magnetic_order": "antiferromagnetic", "kind_of_order_is_decided_in_this_method": true, "net_moment_μB_per_formula_unit": 0.0, "dimensions_of_bonding": 3, "is_polar": false, "nearest_neighbours_Å": {"Ti–S": 2.41, "V–S": 2.45, "La–S": 2.87}, "neighbours": {"La": "8 S at 2.87 to 3.22 Å [1 more S at 3.72 Å]", "Ti": "6 S (2 at 2.41, 2 at 2.46 and 2 at 2.48 Å) [TiS₆ octahedron]", "V": "6 S (2 at 2.45, 2 at 2.51 and 2 at 2.53 Å) [VS₆ octahedron, angles 87 to 93°]", "S1": "1 Ti at 2.41 Å, 1 V at 2.45 Å (Ti–S–V 149°) and 2 La at 2.87 and 2.89 Å", "S2": "1 Ti at 2.48 Å, 1 V at 2.51 Å (Ti–S–V 145°) and 3 La (1 at 2.93, 1 at 3.01 and 1 at 3.22 Å)", "S3": "1 Ti at 2.46 Å, 1 V at 2.53 Å (Ti–S–V 145°) and 3 La (1 at 2.91, 1 at 3.01 and 1 at 3.18 Å)"}, "shortest_distances_of_other_pairs_Å": {"La–V": 3.69, "La–Ti": 3.7}, "lowest_mixture_of_other_formulas": [{"formula": "La2S3", "space_group": "Pnma", "share_of_atoms": 0.5, "formation_energy_eV_per_atom": -2.517, "structure_is_from": "the Materials Project"}, {"formula": "Ti4VS8", "space_group": "C2/m", "share_of_atoms": 0.325, "formation_energy_eV_per_atom": -1.557, "structure_is_by_analogy": true}, {"formula": "V3S4", "space_group": "C2/m", "share_of_atoms": 0.175, "formation_energy_eV_per_atom": -1.304, "structure_is_from": "the Materials Project"}], "energy_above_that_mixture_meV_per_atom": -3}, "notes_on_the_results": {"notes": ["Through its 8 S, La shares faces with 1 Ti and 1 V, edges with 4 La, 2 Ti and 2 V, and corners with 6 La, 1 Ti and 1 V. Through its 6 S, Ti shares faces with 2 La, edges with 4 La, and corners with 2 La and 6 V. Through its 6 S, V shares faces with 2 La, edges with 4 La, and corners with 2 La and 6 Ti.", "The formation energy is relative to double hcp La, ω-Ti (lower in r²SCAN than its usual form), bcc V and orthorhombic S₈.", "The band gap is indirect, from the zone-boundary point k = (0.5, 0.5, 0) to Γ. The least direct gap lies at the zone-boundary point k = (0.5, 0, 0). Here k is in the reciprocal axes of the conventional cell.", "Without a U, the gap in r²SCAN of a compound with moments on an open d shell can be several times too narrow."]}, "run_times": {"relaxation_and_ground_state": ["The learned potential PET-OMat, first guess at the structure, which DFT may not use (20 atoms): 9 s on 4 vCPUs (AMD EPYC).", "r²SCAN single point, 2 runs (20 atoms): 17 s (54 k-points, light settings) and 24 s (24 k-points, spin-polarised) on 4 vCPUs (AMD EPYC).", "r²SCAN single point, 15 runs (spin-polarised): from 10 s (20 atoms, 48 k-points, light settings) to 28 s (40 atoms, 24 k-points, light settings) on 16 vCPUs (AMD EPYC), summing to 4.9 min.", "r²SCAN relaxation (20 atoms, 54 k-points, spin-polarised, 6 steps): 34 s on 16 vCPUs (AMD EPYC).", "r²SCAN single point with band energies, 2 runs (20 atoms, 96 k-points, spin-polarised): 46 s (bands at 84 k-points) and 74 s (bands at 204 k-points) on 16 vCPUs (AMD EPYC).", "Together these used 2.1 vCPU-hours."]}}